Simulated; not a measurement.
{"formula": "CaBi2Te4", "space_group": "R-3m", "property": "Seebeck coefficient against doping and temperature", "of": {"carriers": "electrons"}, "method": {"name": "Boltzmann equation at a constant relaxation time, on HSE06's bands with spin–orbit coupling, as our own script fitted them to its levels and r²SCAN's", "program": "The DFT code and BoltzTraP2 26.3.1", "known_error": "In our tests on five undoped semimetals at 300 K, it had the wrong sign in two, and missed the measured coefficients by 8 to 79 μV/K, while it gave another, Fe₂VAl, a false gap of about 1 eV. In later tests with the DFT code on ScAs and WSi₂, whose bands overlap by over 1 eV, it had the right signs, and missed their small coefficients by up to 7 μV/K. In our tests on 16 doped crystals with gaps under 1 eV in r²SCAN, it missed 66 measured coefficients by 20 μV/K in the median, and nine in ten by under 70. Our checks add no k-points between the lines that a note describes, so a value can occasionally be off by several times what they show, above all where many bands cross near an edge, as in a supercell."}, "notes": ["The undoped values hang on the gap, and the coefficient above all on the assumption that electrons and holes have the same relaxation time. At 300 K they hold only for a perfect crystal, since a real one's defects can outnumber so few carriers.", "Each mass is that of one parabolic band with as many electrons and the same conductivity or Seebeck coefficient. Those are of the electrons alone, and count the undoped crystal's own among them.", "While one sign of carrier conducts, the coefficient depends on how the relaxation time changes with energy, and not on its length. The second set of values has scattering in proportion to the density of states, which in doped crystals missed measurements by more, nearly always falling short, and sometimes had the wrong sign.", "Doping only moves the Fermi level in the static crystal's bands, which is crude at 10²¹ per cm³. Phonon drag and polarons are left out, and whether the crystal can be so doped or so heated isn't calculated.", "The remaining notes are on the crystal's structure and ground state.", "Without spin–orbit coupling, the gap in r²SCAN+rVV10 of a compound of Pb, Bi or Po can be far wider than the real one, as it is in PbTe and Bi₂Te₃.", "With spin–orbit coupling a gap in r²SCAN+rVV10 is usually too narrow, so it needn't be nearer the real one than the gap without."], "caution": "Some of these results are doubtful; see the notes after them.", "structure": {"cell": {"a": 4.423, "c": 42.693}, "sites": [["Ca", "3a", 0, 0, 0], ["Bi", "6c", 0, 0, 0.4251], ["Te", "6c", 0, 0, 0.1311], ["Te", "6c", 0, 0, 0.2898]], "relaxed_in": "r²SCAN+rVV10", "starting_structure": "a calculated one, made by putting other elements into a structure from the Materials Project or the Crystallography Open Database and relaxing it with the learned potential PET-OMat"}, "values": {"net_doping_per_cm3": [1e+18, 1e+19, 1e+20, 1e+21], "seebeck_coefficient_microvolt_per_K": {"300 K": [-221, -89, -35, null], "600 K": [-138, -161, -80, null], "900 K": [-81, -139, -125, null]}, "seebeck_coefficient_with_scattering_by_density_of_states_microvolt_per_K": {"300 K": [-149, -19, 11, null], "600 K": [-144, -70, 19, null], "900 K": [-102, -87, -1, null]}, "seebeck_coefficient_by_axis_microvolt_per_K": {"a": {"300 K": [-221, -89, -34, null], "600 K": [-140, -162, -79, null], "900 K": [-85, -142, -124, null]}, "c": {"300 K": [-228, -84, -63, null], "600 K": [-118, -138, -95, null], "900 K": [5, -83, -148, null]}}, "conductivity_over_relaxation_time_1e18_per_ohm_m_s": {"300 K": [0.28, 1.9, 6.9, null], "600 K": [0.52, 1.5, 6.6, null], "900 K": [1.3, 1.6, 6.2, null]}, "conductivity_over_relaxation_time_by_axis_1e18_per_ohm_m_s": {"a": {"300 K": [0.4, 2.7, 10, null], "600 K": [0.74, 2.1, 9.6, null], "900 K": [1.8, 2.4, 9.0, null]}, "c": {"300 K": [0.038, 0.28, 0.42, null], "600 K": [0.069, 0.19, 0.58, null], "900 K": [0.18, 0.21, 0.65, null]}}, "undoped_seebeck_coefficient_microvolt_per_K": {"300 K": -157, "600 K": -99, "900 K": -71}, "undoped_seebeck_coefficient_with_scattering_by_density_of_states_microvolt_per_K": {"300 K": -254, "600 K": -148, "900 K": -103}, "undoped_seebeck_coefficient_by_axis_microvolt_per_K": {"a": {"300 K": -154, "600 K": -100, "900 K": -75}, "c": {"300 K": -220, "600 K": -76, "900 K": 18}}, "undoped_conductivity_over_relaxation_time_1e18_per_ohm_m_s": {"300 K": 0.038, "600 K": 0.46, "900 K": 1.3}, "undoped_conductivity_over_relaxation_time_by_axis_1e18_per_ohm_m_s": {"a": {"300 K": 0.054, "600 K": 0.66, "900 K": 1.8}, "c": {"300 K": 0.0047, "600 K": 0.061, "900 K": 0.18}}, "undoped_carriers_of_each_sign_per_cm3": {"300 K": 9.4e+16, "600 K": 2e+18, "900 K": 8.5e+18}, "fermi_level_above_the_conduction_band_bottom_eV": {"300 K": [0.01, 0.11, 0.28, null], "600 K": [-0.02, 0.06, 0.26, null], "900 K": [-0.02, 0.03, 0.23, null]}, "conductivity_mass_in_electron_masses": {"300 K": [0.1, 0.15, 0.41, null], "600 K": [0.17, 0.2, 0.43, null], "900 K": [0.27, 0.29, 0.46, null]}, "seebeck_mass_in_electron_masses": {"300 K": [0.12, 0.15, 0.25, null], "600 K": [0.16, 0.17, 0.3, null], "900 K": [0.22, 0.23, 0.35, null]}, "highest_power_factor_over_relaxation_time_1e10_W_per_m_K2_s": {"300 K": 3.0, "600 K": 8.9, "900 K": 15}, "doping_at_that_power_factor_per_cm3": {"300 K": 5e+20, "600 K": 5e+20, "900 K": 4e+20}, "seebeck_coefficient_at_that_power_factor_microvolt_per_K": {"300 K": -38, "600 K": -66, "900 K": -89}, "with_a_coefficient_of_at_least_100_microvolt_per_K": {"highest_power_factor_over_relaxation_time_1e10_W_per_m_K2_s": {"300 K": 1.6, "600 K": 4.1, "900 K": 14}, "doping_at_that_power_factor_per_cm3": {"300 K": 4e+18, "600 K": 2e+19, "900 K": 3e+20}, "seebeck_coefficient_at_that_power_factor_microvolt_per_K": {"300 K": -133, "600 K": -126, "900 K": -100}}, "gap_of_these_bands_eV": 0.16}, "ground_state": {"method": "r²SCAN+rVV10", "program": "dft", "energy_above_hull_meV_per_atom": 23, "magnetic_order": "none"}, "notes_on_the_results": {"notes": ["The bands are r²SCAN's, corrected by a fit to HSE06's own levels at 38 k-points. Near the edges the fit misses a point that is left out of it by about 5 meV, on average.", "The bands have a gap of 0.16 eV, against a gap of 0.05 eV in r²SCAN with spin–orbit coupling. HSE06 was made self-consistent on a thin k-mesh, which can widen a narrow gap by about 0.05 eV.", "The sums count the calculated bands' states within 1.2 eV of the band edges, with BoltzTraP2's limit on the Fermi function's argument (fd._FD_XMAX) set to 60. For the second set, our script finds the mean squared velocity at each energy in bins of 0.005 meV, on up to eight randomly shifted k-meshes.", "BoltzTraP2 interpolated the bands from 625 k-points that symmetry leaves distinct, and misses further points near the edges by about 1 meV. The crystal's lattice planes lie up to 14.2 Å apart, so each k-point near a band edge was put on a line of 16 across the zone, at right angles to those planes. As a check, the sums were repeated with lines of half as many, and with a Fourier series that is smoother from one line to the next, and on a coarser mesh of the interpolated bands, each time with other random shifts. That changes the given tables of Seebeck coefficients and conductivities by 3% or less, with a coefficient's size taken as at least 86 μV/K and at most 500.", "The undoped crystal's own electrons and holes change the coefficient by 10 μV/K or more up to 10¹⁹ per cm³ at 600 K and up to 10¹⁹ at 900 K, and the second set's often at heavier doping and lower temperature too. Those values hang on the gap, and on giving electrons and holes the same relaxation time.", "A null Seebeck coefficient at one doping is where the Fermi level would lie over 0.5 eV beyond the gap, which wasn't calculated.", "The values without an axis are for grains of all orientations side by side. It can conduct under 5% as well along c as it does at best, so the coefficient there is of little use, and a few carriers of the other sign can set it.", "The highest power factor is sought among the dopings of 10¹⁷ to 10²¹ per cm³ that give the coefficient the carriers' own sign, and leave the Fermi level within 0.5 eV of the gap. At 300 K it is still rising at one of those limits. At 300, 600 and 900 K its coefficient is under 100 μV/K in size, so the carriers' own conduction of heat would leave a poor thermoelectric."]}, "run_times": {"this_property": ["r²SCAN single point, 2 runs (7 atoms): 4 s (49 k-points) and 9 s (169 k-points) on 4 vCPUs.", "r²SCAN single point with band energies (7 atoms, 49 k-points, bands at 41 k-points): 3 s on one H100 GPU.", "r²SCAN single point with band energies (7 atoms, 49 k-points, bands at 4 k-points): 9 s on 4 vCPUs (Intel Xeon Platinum 8259CL).", "r²SCAN+SOC single point with band energies, 4 runs (7 atoms, 49 k-points): from 9 s (bands at 17 k-points) to 31 s (bands at 41 k-points) on 16 vCPUs (Intel Xeon), summing to 72 s.", "r²SCAN+SOC single point with band energies, 2 runs (7 atoms, 49 k-points): 13 s (bands at 6 k-points) and 24 s (bands at 4 k-points) on 4 vCPUs (Intel Xeon).", "Gaussian-process model of a hybrid's correction to the bands, 3 runs: 1 s each on 4 vCPUs (Intel Xeon), summing to 3 s.", "HSE06+SOC single point with band energies, 2 runs (7 atoms, 16 k-points, light settings): 2.0 min (bands at 19 k-points) and 2.7 min (bands at 15 k-points) on 16 vCPUs (Intel Xeon).", "r²SCAN+SOC single point with band energies, 4 runs (7 atoms, 49 k-points): from 81 s (bands at 132 k-points) to 90 s (bands at 131 k-points) on 16 vCPUs (Intel Xeon), summing to 5.6 min.", "BoltzTraP2, band interpolation and Boltzmann transport, 4 runs (7 atoms, 7 bands): from 22 s to 41 s (both of those: 625 irreducible k-points) on 4 vCPUs (AMD EPYC), summing to 1.9 min.", "Together these used 3.3 vCPU-hours and 3 s of an H100."]}}